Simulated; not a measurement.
{"formula": "YMgPd4Zn2", "space_group": "R-3m", "property": "plasma frequency and Fermi velocity", "method": {"name": "r²SCAN", "program": "The DFT code and BoltzTraP2 26.3.1", "known_error": "In our tests on 28 metals, its plasma frequencies missed the measured ones by 13% in the median and were mostly too high, most of all in the magnets Fe and FeSn, at 1.7 and 2.6 times the measured."}, "notes": ["BoltzTraP2 interpolated the bands from 1248 irreducible k-points. The sums over the Fermi surface are at 300 K, without spin–orbit coupling. The plasma frequency is Drude's, unscreened. All electrons are taken to have one mean free path λ, which isn't calculated. Correlations that make electrons heavier are left out."], "structure": {"cell": {"a": 4.419, "c": 23.219}, "sites": [["Y", "3a", 0, 0, 0], ["Mg", "3b", 0, 0, 0.5], ["Pd", "6c", 0, 0, 0.1262], ["Pd", "6c", 0, 0, 0.3899], ["Zn", "6c", 0, 0, 0.2441]], "relaxed_in": "r²SCAN", "starting_structure": "a calculated one from the Alexandria database"}, "values": {"plasma_frequency_eV": 5.81, "rms_fermi_velocity_1e5_m_per_s": 6.95, "resistivity_times_mean_free_path_1e-16_ohm_m2": 10.7, "lowest_plasma_frequency_eV": 4.44, "highest_plasma_frequency_eV": 6.39, "resistivity_times_mean_free_path_along_best_axis_1e-16_ohm_m2": 9.05, "resistivity_times_mean_free_path_along_worst_axis_1e-16_ohm_m2": 16.7}, "ground_state": {"method": "r²SCAN", "program": "dft", "energy_above_hull_meV_per_atom": 63, "magnetic_order": "none"}, "notes_on_the_results": {"notes": ["The plasma frequency is 6.39 eV in the ab plane and 4.44 along c, with a root mean square of 5.81. On their own k-mesh, these sums have 0.44 states per eV and atom at the Fermi level.", "The resistivity times λ is 9.05 × 10⁻¹⁶ Ω m² in the ab plane and 16.7 along c, with a harmonic mean of 10.7."]}, "run_times": {"this_property": ["r²SCAN single point with band energies, 2 runs (8 atoms, 392 k-points): 20 s (bands at 66 k-points) and 25 s (bands at 169 k-points) on 4 vCPUs (AMD EPYC).", "r²SCAN single point with band energies, 5 runs (8 atoms, 392 k-points): from 12 s (bands at 438 k-points) to 31 s (bands at 1,248 k-points) on 16 vCPUs, summing to 88 s.", "BoltzTraP2, band interpolation and Boltzmann transport, 4 runs (8 atoms): from 10 s (4 bands, 66 irreducible k-points) to 18 s (5 bands, 1,248 irreducible k-points) on 4 vCPUs (AMD EPYC), summing to 52 s.", "Together these used 30 vCPU-minutes."]}}